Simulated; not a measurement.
{"formula": "NaPr(SeO4)2", "space_group": "P-1", "property": "point defect", "of": {"defect": "F on O's site", "site": ["O", "2i", 0.4358, 0.4052, 0.1812]}, "method": {"name": "HSE06 supercell at one k-point, with the atoms held where r²SCAN left them after a search in PBEsol, and corrected for its size", "program": "VASP 6.6.1, with our DFT code for the band gap and the permittivities, and pydefect 0.10.1 for the correction", "known_error": "Twenty donors' levels were 0.13 eV from measured ones on average, but the eight deeper than 0.1 eV were 0.3 off and the worst 1.2; it binds localised holes less deeply than our study in r²SCAN, by up to 2 eV in the widest gaps."}, "notes": ["Only the nearest neighbours are listed, so longer bonds may be left out.", "The remaining notes are on the crystal's structure and ground state.", "Pr is calculated as trivalent, with its 4f electrons held in the core, so their moment and levels are left out. Its PAW file is pslibrary's, regenerated with an added f projector that was set by agreement with VASP.", "Pr's filled 4f level can really lie above the anions' bands, and narrow the gap greatly.", "The gap in r²SCAN is usually too narrow, unless a real 4f level lies inside it."], "caution": "Some of these results are doubtful; see the notes after them.", "values": {"host_band_gap_eV": 5.78, "stable_charges": [1, -1], "transition_levels": [{"charges": "+1/-1", "above_valence_band_eV": 2.86, "below_conduction_band_eV": 2.92}]}, "structure": {"cell": {"a": 6.611, "b": 7.158, "c": 7.382, "alpha": 80.85, "beta": 82.91, "gamma": 89.58}, "sites": [["Na", "2i", 0.0723, 0.1915, 0.2171], ["Pr", "2i", 0.3566, 0.694, 0.3009], ["Se", "2i", 0.1339, 0.3146, 0.7162], ["Se", "2i", 0.4274, 0.7856, 0.7883], ["O", "2i", 0.0058, 0.8534, 0.3381], ["O", "2i", 0.0327, 0.5161, 0.2613], ["O", "2i", 0.2575, 0.2443, 0.8932], ["O", "2i", 0.2725, 0.7972, 0.9784], ["O", "2i", 0.2859, 0.7865, 0.6201], ["O", "2i", 0.3213, 0.3871, 0.5481], ["O", "2i", 0.4096, 0.0356, 0.2593], ["O", "2i", 0.4358, 0.4052, 0.1812]], "relaxed_in": "r²SCAN", "starting_structure": "a calculated one from the Materials Project"}, "ground_state": {"method": "r²SCAN", "program": "our DFT code", "energy_above_hull_meV_per_atom": 0, "magnetic_order_without_4f_moments": "none"}, "notes_on_the_results": {"notes": ["Charges from +1 to −1 were calculated, in a supercell of 72 atoms whose images lie 9.7 Å apart. There, at one mean-value k-point, away from Γ, VASP relaxed 13 defect structures with PBEsol, and then, with r²SCAN, the best at each charge that the defect held. A relaxation stops, often at its first step in the second functional, once it is predicted to gain under 4 meV more in the first or 8 meV in the second, and that gain is counted. One that runs out of steps may have up to 50 meV left. The size correction (after Kumagai and Oba) uses a static permittivity of 6.9 to 9.5 by axis. Of three sites it is on the one that is lowest at a charge of +1, by 0.05 and 0.11 eV in PBEsol. Its other charges were started only there, and on another site its levels may differ. Of the eight sites that O has, only three were calculated.", "VASP then ran HSE06 on four of the defect's structures and on the perfect cell, with the atoms held. Those are the states that were stable in r²SCAN or might become so, and the hybrid hasn't tested any other charge. The valence-band top is the perfect cell's highest level, moved by r²SCAN's step from its k-point to the true top, and the gap of 5.8 eV is HSE06's by our DFT code. The 4f electrons of Pr are held in the core, so any band edge, level or trapping that they would bring is left out.", "As the Fermi level rises through the gap, the defect's charge goes from +1 to −1. (+1/−1) lies 2.86 eV above the valence-band top and 2.92 eV below the conduction-band bottom. It takes more than one electron at once (negative U), and there the charge 0 lies 0.20 eV higher.", "Counting from the valence-band top, the study from r²SCAN's energies, in the same gap, has (+1/0) at 2.73 eV; (0/−1) at 2.91 eV. That study's energy at a charge of 0 isn't plain r²SCAN's, whose self-interaction tends to spread a carrier. The trapped hole's energy is taken from its orbital, as calculated in the same structure without that carrier.", "At a charge of +1, it has 1 Se at 1.78 Å and 1 Pr at 2.56 Å, where O had 1 Se at 1.63 Å and 1 Pr at 2.40 Å. At a charge of −1, it has 1 Pr at 2.16 Å, 1 Na at 2.24 Å and 1 O at 2.62 Å, where O had 1 Se at 1.63 Å, 1 Pr at 2.40 Å and 1 O at 2.79 Å (of which 1 Se is now 3.01 Å away), and lies 0.3 Å off the site, and one Se atom has moved 1.1 Å away from the defect's site.", "With self-interaction taken out, the study in r²SCAN traps a hole 2.91 eV from the valence-band top, at a charge of 0. Methods can differ by half an eV or more on such a carrier, even on one structure.", "HSE06 often makes so wide a gap too narrow, by a few tenths of an eV or, in the widest, by over 2 eV, so levels may lie further from one edge or both than is given, and one just inside the true gap may be missed."]}, "run_times": {"this_property": ["Our DFT code, r²SCAN single point (24 atoms, 36 k-points): 24 s on 4 vCPUs (AMD EPYC).", "Our DFT code, HSE06 single point (24 atoms, 16 k-points): 1.8 min on 16 vCPUs (AMD EPYC).", "Our DFT code, r²SCAN single point with band energies (24 atoms, 60 k-points, bands at 4 k-points): 10 s on 16 vCPUs (AMD EPYC).", "Our DFT code, r²SCAN DFPT Γ-point phonons, permittivity and Born charges with their ground state (24 atoms, 36 k-points, 4×4×4 k-mesh for the field's response in a reduced basis): 30 min on 16 vCPUs (AMD EPYC).", "pydefect, finite-size charge corrections, 21 runs: 2 to 5 s each on 4 vCPUs (AMD EPYC), summing to 54 s.", "Its runs, timed or not, include those on the perfect crystal, and the semilocal search for the defect's structures."]}}